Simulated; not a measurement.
{"formula": "ZrIr2Si2", "space_group": "I4/mmm", "property": "relaxed structure and formation energy", "method": {"name": "r²SCAN", "program": "our DFT code", "known_error": "On alloys and other crystals with few anions or none in our tests, it missed measured formation enthalpies by 0.05 eV per atom and volumes by 1.5% on average. Its competing phases and elements may have used any of our builds. Put on one zero, their energies agreed within 0.13 meV per atom in nine of ten, but about one magnetic run in fifty ended in another state."}, "notes": ["A learned potential took the relaxation's first steps, and DFT finished it. No distortion of lower symmetry was looked for, except any that an order of spins or orbitals brings, so the crystal may be unstable against one.", "The values with spin–orbit coupling rest on a further run, with no atom moved. All the others leave it out. In our tests on six compounds, our DFT code and VASP differed by 0.01 eV per atom on average in the coupling's effect on the formation energy.", "The hull is built from a list of measured and predicted phases of these elements, in the same method. Most of those were relaxed by a learned potential and then loosely by DFT, which in a few left the potential's cell as it was.", "In our tests the cohesive energies of 22 transition metals missed by 0.4 eV per atom on average, and a compound carries its elements' errors in proportion.", "The states at the Fermi level are averaged over about 0.1 eV.", "The formation energy is relative to ω-Zr (lower in r²SCAN than its usual form), fcc Ir and diamond Si.", "Our list of phases has no other structure of this formula, so none was compared."], "structure": {"cell": {"a": 3.965, "c": 9.845}, "sites": [["Zr", "2a", 0, 0, 0], ["Ir", "4d", 0, 0.5, 0.25], ["Si", "4e", 0, 0, 0.3831]], "relaxed_in": "r²SCAN", "before_relaxation": {"source": "a calculated one from the Open Quantum Materials Database", "space_group": "I4/mmm", "cell": {"a": 3.988, "c": 9.916}, "sites": [["Zr", "2a", 0, 0, 0], ["Ir", "4d", 0, 0.5, 0.25], ["Si", "4e", 0, 0, 0.3836]]}}, "values": {"formation_energy_eV_per_atom": -1.0, "energy_above_hull_meV_per_atom": 17, "cohesive_energy_eV_per_atom": 6.85, "band_gap_eV": 0.0, "states_at_fermi_level_per_eV_per_atom": 0.31, "unenhanced_sommerfeld_coefficient_mJ_per_K2_per_mol_of_atoms": 0.74, "density_g_per_cm3": 11.41, "volume_Å3_per_atom": 15.47, "magnetic_order": "none", "formation_energy_with_spin_orbit_eV_per_atom": -0.982, "band_gap_with_spin_orbit_eV": 0.0, "states_at_fermi_level_with_spin_orbit_per_eV_per_atom": 0.31, "dimensions_of_bonding": 3, "is_polar": false, "nearest_neighbours_Å": {"Si–Si": 2.3, "Ir–Si": 2.38, "Zr–Si": 3.03}, "neighbours": {"Zr": "8 Si at 3.03 Å and 8 Ir at 3.16 Å", "Ir": "4 Si at 2.38 Å, 4 Ir at 2.80 Å and 4 Zr at 3.16 Å [distorted cuboctahedron]", "Si": "1 Si at 2.30 Å, 4 Ir at 2.38 Å and 4 Zr at 3.03 Å"}, "shortest_distances_of_other_pairs_Å": {"Zr–Zr": 3.96}, "lowest_mixture_of_other_formulas": [{"formula": "Zr4Ir7Si6", "space_group": "Im-3m", "share_of_atoms": 0.486, "formation_energy_eV_per_atom": -1.078, "structure_is_from": "Alexandria"}, {"formula": "Ir4Si5", "space_group": "P2_1/m", "share_of_atoms": 0.257, "formation_energy_eV_per_atom": -0.716, "structure_is_from": "the Materials Project"}, {"formula": "ZrIrSi", "space_group": "Pnma", "share_of_atoms": 0.257, "formation_energy_eV_per_atom": -1.2, "structure_is_from": "the Materials Project"}], "energy_above_that_mixture_meV_per_atom": 17}, "notes_on_the_results": {"notes": ["The relaxed crystal is itself among the listed phases, one built by analogy with a form of ZrCo₂Si₂.", "No lower state came from starting with parallel or opposed spins."]}, "run_times": {"relaxation_and_ground_state": ["The learned potential PET-MAD, first guess at the structure, which DFT may not use (5 atoms): 11 s on 4 vCPUs (AMD EPYC).", "Our DFT code, r²SCAN single point, 10 runs: from 6 s (5 atoms, 392 k-points, light settings) to 24 s (10 atoms, 200 k-points, spin-polarised, light settings) on 4 vCPUs (Intel Xeon), summing to 1.8 min.", "Our DFT code, r²SCAN single point (10 atoms, 288 k-points, spin-polarised, light settings): 16 s on 16 vCPUs (Intel Xeon).", "Our DFT code, r²SCAN relaxation, 2 runs (5 atoms, 5 steps): 11 s (1,125 k-points) and 14 s (512 k-points) on 4 vCPUs (Intel Xeon).", "Our DFT code, r²SCAN single point with band energies (5 atoms, 576 k-points, bands at 284 k-points): 19 s on 4 vCPUs (Intel Xeon).", "Our DFT code, r²SCAN single point with density of states (5 atoms, 243 k-points, 1,944-point k-mesh for the density of states): 13 s on 4 vCPUs (Intel Xeon).", "Our DFT code, r²SCAN+SOC single point with density of states (5 atoms, 243 k-points, 1,944-point k-mesh for the density of states): 8 s on 16 vCPUs (Intel Xeon).", "Together these used 18 vCPU-minutes."]}}